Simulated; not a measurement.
{"material": "amorphous As₁₈In₉Ge₈Se₆₅", "family": "selector and phase-change alloys", "design": {"base": "Se", "second": "In", "second_percent": 9, "third": "Ge", "third_percent": 8, "fourth": "As", "fourth_percent": 18}, "nominal_atomic_percent": {"As": 18.0, "Ge": 8.0, "In": 9.0, "Se": 65.0}, "method": "One cell of this glass, which learned potentials quenched from the melt and DFT then relaxed. One cell's values scatter about the glass's. The melts were cooled under a load, which was chosen to bring six trial glasses near their measured densities. So fast a quench leaves more disorder than a real glass has, and the composition may really crystallise or unmix. VASP then calculated the cells in r²SCAN+rVV10 at one k-point, without spin. A cell counts as relaxed if no force is over 0.15 eV/Å. A learned potential proposes how the ions follow a strain or a field, and directions in which it slides are pinned. That can leave one cell's modulus a fifth too high. The moduli are Voigt's averages, an upper bound. Neighbours are counted within 0.4 Å of the sum of their covalent radii but not across four-membered rings, and their means are over the atoms. The mean bond length averages each kind of bond's median. The formation energy is from the elements' crystals and molecules, whose runs had their own cutoff and k-meshes, with no correction. The electrons' responses are plain r²SCAN's. The spectrum is of independent electrons on a finer mesh, with the empty bands raised by HSE06's shift. Tauc's line is fitted where α is 100,000 to 400,000 per cm. The index is at 1550 nm, from that spectrum alone. The index leaves out the defects' absorption, below the Tauc gap or under 0.25 eV in r²SCAN. A nearly gapless cell's index can be a fifth from the others'.", "check_against_measurements": {"summary": "Against measurements on chalcogenide films and glasses, this method's mean error, and its root-mean-square error in a change, were: density 3% low and 4% (32 cases, and 1 with no value); Young's modulus 14% low and 20% (32 cases); index 7% high and 11% (18 cases); dielectric constant κ 4% high and 24% (8 cases, and 2 with no value); Tauc gap 22% low and 29% (27 cases). Over amorphous materials of all sorts, they were 1% high and 2% for 50 bond lengths, and 1% high and 13% for 53 coordination numbers. Between like materials the Tauc gap did no better than predicting no change. There were too few cases to judge dielectric constant κ. No formation energy or thermal conductivity was compared.", "properties": {"density": {"bar": "met", "least_change_taken_as_resolved": "10%"}, "Young's modulus": {"bar": "missed, with an error in a change of 20%, against a bar of 13% and 44% for predicting no change", "least_change_taken_as_resolved": "22%"}, "refractive index": {"bar": "missed, with an error in a change of 11%, against a bar of 3.5% and 22% for predicting no change", "least_change_taken_as_resolved": "13%"}, "mean bond length": {"bar": "missed, with an error in a change of 2.7% among films, against a bar of 2% and 22% for predicting no change", "least_change_taken_as_resolved": "4%"}, "mean coordination number": {"bar": "missed, with an error in a change of 13% (15% among films), against a bar of 10% and 69% for predicting no change", "least_change_taken_as_resolved": "17%"}}, "failed": {"Tauc gap, between like materials": "an error in a change of 29%, against a bar of 9% and 24% for predicting no change"}}, "atoms_in_the_cell": {"As": 19, "Ge": 8, "In": 9, "Se": 67}, "density_g_per_cm3": 4.599, "youngs_modulus_gpa": 19.728, "mean_coordination": 2.621, "mean_bond_length_angstrom": 2.473, "formation_energy_ev_per_atom": -0.187, "bulk_modulus_gpa": 15.806, "shear_modulus_gpa": 7.635, "failures": [], "structure_from_the_learned_potential": {"cubic_cell_side_angstrom": 14.404, "positions_angstrom": {"As": [[14.191, 5.448, 12.91], [11.154, 1.945, 0.202], [6.505, 0.072, 2.063], [9.198, 7.379, 10.335], [10.259, 9.954, 0.688], [4.733, 1.736, 8.591], [14.007, 11.883, 6.357], [3.535, 3.605, 6.242], [3.412, 5.243, 12.943], [10.266, 0.939, 6.466], [1.279, 7.698, 10.473], [0.106, 1.211, 1.274], [9.379, 12.877, 13.347], [9.743, 11.828, 7.539], [7.004, 12.206, 13.116], [3.437, 11.849, 0.198], [8.125, 3.085, 8.507], [2.833, 6.068, 3.527], [0.958, 13.05, 9.404]], "Ge": [[10.271, 6.793, 2.627], [3.152, 10.786, 10.955], [4.996, 12.857, 3.132], [12.615, 6.259, 9.655], [10.117, 9.022, 5.466], [1.493, 11.791, 3.181], [7.183, 7.292, 4.416], [7.005, 10.759, 5.682]], "In": [[8.034, 3.326, 3.146], [6.885, 5.295, 11.555], [7.888, 1.135, 11.337], [0.761, 5.898, 6.624], [5.683, 5.833, 1.448], [13.812, 0.749, 12.015], [13.886, 2.476, 6.574], [14.195, 4.455, 3.342], [5.647, 2.681, 14.319]], "Se": [[1.703, 6.87, 13.477], [3.157, 13.09, 10.507], [0.868, 4.394, 10.996], [13.206, 8.133, 0.847], [5.848, 2.894, 11.631], [7.113, 6.694, 9.384], [7.601, 10.819, 7.982], [12.8, 12.731, 12.159], [9.57, 12.197, 1.228], [0.652, 6.878, 3.032], [10.338, 4.635, 3.442], [1.589, 3.648, 7.749], [9.262, 0.94, 3.134], [1.369, 1.003, 13.685], [3.535, 7.561, 9.6], [8.764, 7.202, 6.142], [5.006, 10.891, 1.791], [13.77, 12.461, 4.02], [10.517, 6.07, 8.683], [1.9, 2.977, 3.892], [4.029, 7.677, 2.226], [7.551, 9.87, 12.605], [4.113, 10.105, 13.031], [7.629, 4.228, 0.605], [3.563, 4.088, 0.673], [3.921, 1.236, 6.379], [9.429, 3.215, 6.486], [12.835, 7.229, 11.8], [6.187, 5.156, 4.216], [1.566, 13.085, 7.048], [5.285, 6.727, 13.149], [13.298, 4.0, 9.777], [5.65, 12.676, 5.425], [12.428, 14.378, 0.782], [7.018, 0.942, 8.292], [5.019, 4.078, 8.187], [9.253, 5.957, 12.263], [11.693, 8.311, 3.86], [11.178, 9.831, 7.423], [12.249, 0.931, 7.797], [2.423, 10.173, 4.668], [10.016, 12.355, 9.879], [1.308, 10.944, 0.969], [8.878, 0.809, 13.883], [9.901, 9.927, 12.715], [0.682, 0.972, 9.722], [11.964, 2.538, 12.451], [5.639, 2.012, 3.1], [11.273, 1.152, 4.301], [13.511, 3.433, 1.086], [0.507, 9.679, 5.907], [12.978, 4.822, 5.651], [0.902, 10.005, 10.922], [2.81, 13.774, 3.086], [9.778, 2.295, 10.05], [14.121, 7.641, 8.358], [12.403, 12.02, 9.985], [12.556, 10.348, 0.163], [0.47, 1.227, 4.553], [5.606, 8.989, 4.957], [5.295, 0.163, 14.394], [8.089, 7.778, 2.249], [6.864, 13.179, 10.931], [4.24, 9.748, 9.13], [3.001, 6.879, 5.824], [11.339, 6.797, 0.441], [9.009, 10.863, 4.42]]}}, "structure_relaxed_by_dft": {"cubic_cell_side_angstrom": 14.434, "positions_angstrom": {"As": [[14.132, 5.573, 12.978], [11.099, 1.989, 0.236], [6.516, 0.08, 2.045], [9.228, 7.341, 10.302], [10.284, 9.95, 0.61], [4.844, 1.723, 8.546], [14.094, 11.949, 6.38], [3.593, 3.637, 6.227], [3.406, 5.314, 13.002], [10.37, 0.955, 6.391], [1.272, 7.778, 10.554], [0.023, 1.14, 1.298], [9.363, 12.896, 13.382], [9.813, 11.788, 7.422], [6.958, 12.208, 13.217], [3.414, 11.868, 0.227], [8.294, 3.044, 8.593], [2.835, 6.046, 3.483], [0.945, 13.173, 9.38]], "Ge": [[10.243, 6.807, 2.604], [3.126, 10.889, 11.014], [5.009, 12.886, 3.121], [12.647, 6.28, 9.642], [10.12, 8.974, 5.452], [1.501, 11.832, 3.165], [7.162, 7.299, 4.427], [7.002, 10.756, 5.684]], "In": [[8.097, 3.31, 3.115], [6.849, 5.342, 11.558], [7.858, 1.114, 11.437], [0.771, 5.901, 6.656], [5.742, 5.858, 1.469], [13.726, 0.77, 12.082], [14.027, 2.439, 6.707], [14.157, 4.458, 3.393], [5.677, 2.69, 14.295]], "Se": [[1.683, 6.907, 13.607], [3.066, 13.21, 10.604], [0.849, 4.492, 11.113], [13.207, 8.071, 0.825], [5.842, 2.906, 11.613], [7.105, 6.732, 9.376], [7.634, 10.897, 7.982], [12.699, 12.765, 12.181], [9.559, 12.178, 1.23], [0.625, 6.896, 3.134], [10.377, 4.666, 3.469], [1.706, 3.677, 7.819], [9.326, 0.926, 3.128], [1.283, 0.887, 13.753], [3.532, 7.684, 9.709], [8.755, 7.174, 6.151], [4.964, 10.882, 1.86], [13.811, 12.465, 4.041], [10.56, 6.027, 8.658], [1.879, 2.959, 3.84], [4.003, 7.686, 2.208], [7.49, 9.875, 12.669], [4.114, 10.152, 13.059], [7.684, 4.212, 0.584], [3.612, 4.108, 0.672], [3.988, 1.241, 6.336], [9.582, 3.234, 6.571], [12.823, 7.316, 11.762], [6.195, 5.148, 4.201], [1.592, 13.28, 7.043], [5.299, 6.783, 13.204], [13.355, 4.023, 9.836], [5.758, 12.744, 5.395], [12.365, 14.412, 0.718], [7.13, 0.929, 8.298], [5.192, 4.059, 8.072], [9.273, 5.877, 12.197], [11.686, 8.335, 3.816], [11.206, 9.768, 7.417], [12.311, 0.851, 7.789], [2.525, 10.302, 4.68], [10.164, 12.524, 9.72], [1.272, 10.938, 0.962], [8.859, 0.799, 13.972], [9.855, 9.934, 12.678], [0.579, 1.036, 9.791], [11.963, 2.668, 12.542], [5.678, 1.995, 3.145], [11.359, 1.317, 4.233], [13.53, 3.403, 1.094], [0.677, 9.794, 6.012], [13.009, 4.754, 5.766], [0.88, 10.066, 11.037], [2.824, 13.825, 3.026], [9.882, 2.024, 10.101], [14.171, 7.668, 8.38], [12.426, 11.892, 10.04], [12.59, 10.256, 14.421], [0.478, 1.221, 4.592], [5.582, 8.983, 5.024], [5.266, 0.174, 14.415], [8.045, 7.811, 2.241], [6.8, 13.193, 11.026], [4.164, 9.868, 9.155], [3.068, 6.748, 5.823], [11.315, 6.749, 0.437], [8.997, 10.798, 4.4]]}}, "run_times": ["melt and quench on a learned NEP in LAMMPS, and an anneal on PET-MAD-S 1.6, 6 runs (97 to 103 atoms): 1,026 to 1,199 s each on 4 vCPUs (AMD EPYC).", "r²SCAN+rVV10 relaxation in VASP, 6 runs (97 to 103 atoms): 315 to 1,261 s each on 16 vCPUs (AMD EPYC, Intel Xeon).", "r²SCAN response to a field in VASP (97 atoms): 1,628 s on 16 vCPUs (Intel Xeon).", "r²SCAN+rVV10 force constants in VASP (97 atoms): 518 s on 16 vCPUs (Intel Xeon).", "r²SCAN+rVV10 elastic constants in VASP, 6 runs (97 to 103 atoms): 1,010 to 1,778 s each on 16 vCPUs (AMD EPYC).", "HSE06 levels in VASP, 4 runs (97 to 103 atoms): 162 to 2,013 s each on 16 vCPUs (AMD EPYC, Intel Xeon).", "r²SCAN optical spectrum in VASP, 4 runs (97 to 103 atoms): 424 to 769 s each on 16 vCPUs (AMD EPYC, Intel Xeon).", "r²SCAN response to a field in VASP, with no result, 3 runs: 81 to 103 s each on 16 vCPUs (AMD EPYC, Intel Xeon)."]}